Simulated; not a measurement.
{"formula": "LaSc3(BO3)4", "space_group": "R32", "property": "spin–orbit splittings at the band edges", "method": {"name": "r²SCAN with spin–orbit coupling", "program": "dft", "known_error": "In our tests on 11 semiconductors with no atom heavier than tellurium, r²SCAN's split-off energies were typically 5% under the measured ones (in Carrier and Wei, arXiv:cond-mat/0403409), while its gaps are usually too narrow, and its spin splittings have had only one test against measurement (Sakano et al., arXiv:1205.3005)."}, "notes": ["The bands, and so the gap, were made self-consistent with spin–orbit coupling, with no atom moved.", "The remaining notes are on the crystal's structure and ground state.", "The gap in r²SCAN is typically 20 to 30% too narrow, by our tests."], "structure": {"cell": {"a": 9.836, "c": 7.97}, "sites": [["La", "3a", 0, 0, 0], ["Sc", "9d", 0.4513, 0, 0], ["B", "3b", 0, 0, 0.5], ["B", "9e", 0.5508, 0, 0.5], ["O", "9e", 0.1403, 0, 0.5], ["O", "9e", 0.4106, 0, 0.5], ["O", "18f", 0.0207, 0.8075, 0.1824]], "relaxed_in": "r²SCAN", "starting_structure": "a calculated one from the Materials Project"}, "values": {"r²SCAN_gap_without_the_coupling_eV": 4.89, "r²SCAN_gap_with_the_coupling_eV": 4.84, "valence_top_at": "Γ", "conduction_bottom_at": "Γ", "valence_spin_splitting_meV": 0, "valence_spin_splitting_coefficient_α_eV_Å": "under 0.05", "conduction_spin_splitting_meV": 3, "conduction_spin_splitting_coefficient_α_eV_Å": "under 0.05"}, "ground_state": {"method": "r²SCAN", "program": "dft", "energy_above_hull_meV_per_atom": 0, "magnetic_order": "none"}, "notes_on_the_results": {"notes": ["Without the coupling, neither edge is a threefold level that lies clear of the other bands, so no split-off energy is given.", "Spins at the valence edge: the band's two branches lie within 1 meV of each other. Near Γ they have no splitting that is linear in k, or one with a coefficient under 0.05 eV Å.", "Spins at the conduction edge: the band's two branches lie 2.5 meV apart. The edge lies 0.046 Å⁻¹ from Γ, where time reversal makes them meet, and under 1 meV lower than the band there. Near Γ they have no splitting that is linear in k, or one with a coefficient under 0.05 eV Å."]}, "run_times": {"this_property": ["r²SCAN+SOC single point with band energies (20 atoms, 54 k-points, with a search for the band edges): 2.7 min on 16 vCPUs (Intel Xeon)."]}}